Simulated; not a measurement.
{"formula": "Sc6GaS5", "space_group": "C2/m", "property": "Bader charges", "method": {"name": "r²SCAN, with Bader's analysis of the density", "program": "our DFT code", "known_error": "In our tests on over 100 crystals, our DFT code's and VASP's mean charges of an element differed by 0.01 e in the median, and by about 0.3 e at most, in perchlorates, where our DFT code's match a calculation with all the electrons."}, "notes": ["A Bader charge is not an oxidation state: in a salt it's usually smaller, and in an alloy it also counts how the atoms share the space.", "Our own script averages the atoms' charges, and gives any maximum of the density on a bond between two like atoms of a non-metal or metalloid to those atoms.", "Electrons between the atoms, as in an electride, count as an atom's unless the density has a maximum there."], "structure": {"cell": {"a": 6.459, "b": 11.164, "c": 6.45, "beta": 109.46}, "sites": [["Sc", "4i", 0.249, 0, 0.7521], ["Sc", "8j", 0.2513, 0.3338, 0.751], ["Ga", "2a", 0, 0, 0], ["S", "2d", 0, 0.5, 0.5], ["S", "4g", 0, 0.3336, 0], ["S", "4h", 0, 0.1673, 0.5]], "relaxed_in": "r²SCAN", "starting_structure": "a calculated one from the Alexandria database"}, "values": {"mean_charges_e": {"Sc": 1.62, "Ga": -1.88, "S": -1.57}, "mean_basin_volumes_Å3": {"Sc": 11.0, "Ga": 27.7, "S": 25.2}}, "ground_state": {"method": "r²SCAN", "program": "our DFT code", "energy_above_hull_meV_per_atom": 18, "magnetic_order": "none"}, "run_times": {"this_property": ["Our DFT code, r²SCAN single point with Bader charges (12 atoms, 8×8×8 k-mesh): 24 s on 16 vCPUs (Intel Xeon)."]}}